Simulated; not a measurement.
{"formula": "AgTi4S8", "space_group": "R-3m", "property": "plasma frequency and Fermi velocity", "method": {"name": "r²SCAN", "program": "The DFT code and BoltzTraP2 26.3.1", "known_error": "In our tests on 28 metals, its plasma frequencies missed the measured ones by 13% in the median and were mostly too high, most of all in the magnets Fe and FeSn, at 1.7 and 2.6 times the measured."}, "notes": ["BoltzTraP2 interpolated the bands from 1834 irreducible k-points. The sums over the Fermi surface are at 300 K, without spin–orbit coupling. The plasma frequency is Drude's, unscreened. All electrons are taken to have one mean free path λ, which isn't calculated. Correlations that make electrons heavier are left out."], "caution": "The crystal's structure or ground state is in some doubt; see the notes after the results.", "values": {"plasma_frequency_eV": 1.99, "rms_fermi_velocity_1e5_m_per_s": 2.54, "resistivity_times_mean_free_path_1e-16_ohm_m2": 32.7, "lowest_plasma_frequency_eV": 0.48, "highest_plasma_frequency_eV": 2.42, "resistivity_times_mean_free_path_along_best_axis_1e-16_ohm_m2": 22.4, "resistivity_times_mean_free_path_along_worst_axis_1e-16_ohm_m2": 424}, "structure": {"cell": {"a": 6.859, "c": 19.723}, "sites": [["Ag", "3a", 0, 0, 0], ["Ti", "3b", 0, 0, 0.5], ["Ti", "9d", 0.5, 0, 0.5], ["S", "6c", 0, 0, 0.2382], ["S", "18h", 0.1663, 0.8337, 0.572]], "relaxed_in": "r²SCAN", "starting_structure": "a calculated one from the Alexandria database"}, "ground_state": {"method": "r²SCAN", "program": "dft", "energy_above_hull_meV_per_atom": 24, "magnetic_order": "none"}, "notes_on_the_results": {"notes": ["The plasma frequency is 2.42 eV in the ab plane and 0.48 along c, with a root mean square of 1.99. On their own k-mesh, these sums have 0.49 states per eV and atom at the Fermi level.", "The resistivity times λ is 22.4 × 10⁻¹⁶ Ω m² in the ab plane and 424 along c, with a harmonic mean of 32.7.", "The remaining notes are on the crystal's structure and ground state.", "Another structure of this formula, one built by analogy with a form of LiTi₄S₈, in space group C2/m, lies 24 meV per atom below the crystal."]}, "run_times": {"this_property": ["r²SCAN single point with band energies, 10 runs (13 atoms, 196 k-points): from 6 s (bands at 40 k-points) to 32 s (bands at 917 k-points) on 16 vCPUs (AMD EPYC), summing to 2.9 min.", "BoltzTraP2, band interpolation and Boltzmann transport, 5 runs (13 atoms, 5 bands): from 3 s (40 irreducible k-points) to 23 s (1,834 irreducible k-points) on 4 vCPUs (AMD EPYC), summing to 37 s.", "Together these used 49 vCPU-minutes."]}}